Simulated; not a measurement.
{"material": "NiBi₂ on AlGaN₂(0001)", "family": "contacts to nitride semiconductors", "design": {"semiconductor": "AlGaN2", "face": "(0001)", "contact": "NiBi2"}, "name": "NiBi₂ on AlGaN₂(0001)", "semiconductor": "AlGaN2", "semiconductor_face": "(0001)", "contact": "NiBi2", "contact_structure": "relaxed from COD 4003075", "contact_space_group": "C2/m", "spin": "none, so any magnetic order is left out", "terminating_element": null, "segregated_element": null, "method": "Periodic cells of alternating semiconductor and contact, each with two interfaces and its own orientation of the contact, which takes the strain. The learned potential PET-MAD chose each cell's endings and arrangement. Our DFT code then relaxed all but the semiconductor's middle in r²SCAN (PAW, 480 eV). A barrier joins r²SCAN's Fermi level to the bulk's HSE06 band edges through the electrostatic potential in that middle, with spin–orbit coupling in the valence edge. It is the named face's, and the interface energy is the mean of that face's and the opposite one's. The interface energy is against the bulk semiconductor and the strained contact, whose strain energy is the learned potential's, at the chemical potentials given, which are in the middle of any range that is left free, and against the pure element for any added atoms. That with no reservoir has each cell at the potentials that favour it least, of those that the two crystals allow with the difference between the two mixed elements held as given. A relaxation has settled once its forces are under 0.12 eV/Å and the next step promises under 0.03 eV, or once they are under 0.35 eV/Å and two steps have gained under 0.03 eV.", "check_against_measurements": {"summary": "This method failed its comparison with measurements on such contacts. Against published electron barriers of 13 contacts on GaN and AlN, it was 1.16 eV off (root mean square), though studies of n-type and p-type layers differ by more than that among themselves. Within one study, the difference between two contacts was 1.00 eV off, which is worse than the 0.42 eV of predicting none. AlGaN₂, BN, most compounds and interface energies are unchecked. That comparison came before the search was made to favour stoichiometric faces, and a rerun of most of its cases was still worse than predicting none. The calculated gaps of GaN and AlN are 3.15 and 5.61 eV, against a measured 3.43 (Liu et al., MRS Proceedings) and 6.02 (Physical Review B 82, 075208, 2010). So these values are this method's, and aren't known to be a real contact's.", "properties": {}}, "notes": ["across this face the ordered alloy is a stack of pure planes, and each face is tried with only three of its four endings, so which parent compound's layer the contact meets, and a surplus of up to a plane, needn't be a preference", "on this polar face the barrier is rough, as the potential's slope in the semiconductor's middle is followed in a straight line to the face", "every interface is clean and at 0 K; the search lets the outer 3 to 4 Å of each crystal mix, which for a reactive metal can take up most or all of the contact, as that may be only 11 Å thick", "the search is short and can miss the lowest arrangement, and the barriers have no image lowering or band bending", "the k-mesh is shifted to leave out the zone's centre, so states at a band's very edge aren't sampled; a negative barrier means that the Fermi level lies in the band, and its size is rough", "VASP supplied the band edges' small steps from the k-mesh to the true extrema, and the spin–orbit shift", "the two mixed elements' chemical potentials differ as the energies of formation of AlN and GaN do, or as nearly as the contact allows", "in choosing the cells, any more or less N than a stoichiometric face has was priced at whichever end of the semiconductor's range of chemical potentials favours it least", "AlGaN₂ is an ordered crystal, which stands for the alloy with equal parts", "the search could add or remove outer atoms, so the element that meets the contact needn't be the one that usually ends this face"], "electron_barrier_eV": 1.65, "hole_barrier_eV": 2.54, "hse06_band_gap_eV": 4.18, "interface_energy_J_per_m2": 1.43, "interface_energy_with_no_reservoir_J_per_m2": 1.43, "values_are": "means over the cells", "cells_without_a_result": 0, "barrier_standard_error_eV": 0.19, "barrier_standard_error_is": "from the 0.27 eV by which such a contact's cells usually scatter", "chemical_potentials_against_the_elements_eV": {"Al": -2.6, "Ga": -0.65, "N": -0.65, "Ni": 0.02, "Bi": 0.02}, "cells": [{"contact_face": "(100)", "contact_strains_percent": [3.3, -2.0], "area_angstrom2": 68.5, "formula": "Al32Bi24Ga40N72Ni9", "electron_barrier_eV": 1.69, "hole_barrier_eV": 2.5, "interface_energy_J_per_m2": 1.41, "rough_electron_barrier_at_the_opposite_face_eV": 2.19, "k_mesh": [6, 2, 1], "largest_force_eV_per_angstrom": 0.084, "relaxation_settled": true, "thickest_mixed_layer_angstrom": 0.0, "contact_atoms": 33, "contact_atoms_over_3.6_angstrom_from_the_semiconductors": 19, "structure_from_the_learned_potential": {"lattice_angstrom": [[0.0, 5.448, 0.0], [-12.582, 0.0, 0.0], [-2.101, 0.875, 36.675]], "species": ["Bi", "Bi", "Bi", "Bi", "Bi", "Bi", "Ni", "Ni", "Ni", "N", "N", "N", "N", "N", "N", "N", "N", "Ga", "Ga", "Ga", "Ga", "Ga", "Ga", "Ga", "Ga", "N", "N", "N", "N", "N", "N", "N", "N", "Al", "Al", "Al", "Al", "Al", "Al", "Al", "Al", "N", "N", "N", "N", "N", "N", "N", "N", "Ga", "Ga", "Ga", "Ga", "Ga", "Ga", "Ga", "Ga", "N", "N", "N", "N", "N", "N", "N", "N", "Al", "Al", "Al", "Al", "Al", "Al", "Al", "Al", "N", "N", "N", "N", "N", "N", "N", "N", "Ga", "Ga", "Ga", "Ga", "Ga", "Ga", "Ga", "Ga", "N", "N", "N", "N", "N", "N", "N", "N", "Al", "Al", "Al", "Al", "Al", "Al", "Al", "Al", "N", "N", "N", "N", "N", "N", "N", "N", "Ga", "Ga", "Ga", "Ga", "Ga", "Ga", "Ga", "Ga", "N", "N", "N", "N", "N", "N", "N", "N", "Al", "Al", "Al", "Al", "Al", "Al", "Al", "Al", "N", "N", "N", "N", "N", "N", "Ga", "N", "N", "Ga", "Ga", "Ga", "Ga", "Ga", "Ga", "Ga", "Bi", "Bi", "Bi", "Bi", "Bi", "Bi", "Bi", "Bi", "Bi", "Bi", "Bi", "Bi", "Ni", "Ni", "Ni", "Ni", "Ni", "Ni", "Bi", "Bi", "Bi", "Bi", "Bi", "Bi"], "cartesian_positions_angstrom": [[-4.718, 5.227, -14.303], [-11.007, 2.686, -12.838], [-0.38, 5.385, -12.811], [-9.06, 5.386, -12.808], [-7.116, 2.651, -12.714], [-2.32, 2.656, -12.717], [-6.391, 5.384, -12.36], [-3.047, 5.383, -12.359], [-4.718, 3.457, -12.22], [-11.01, 2.7, -10.568], [-9.418, 5.425, -10.557], [-0.021, 5.424, -10.558], [-1.613, 2.718, -10.51], [-7.824, 2.719, -10.511], [-6.308, 0.02, -10.46], [-3.13, 0.019, -10.461], [-4.718, 2.751, -10.453], [-11.01, 4.536, -9.924], [-9.407, 1.807, -9.913], [-0.031, 1.806, -9.914], [-4.719, 4.576, -9.82], [-7.842, 4.528, -9.837], [-1.596, 4.527, -9.837], [-6.262, 1.816, -9.805], [-3.175, 1.816, -9.806], [-11.009, 4.538, -7.956], [0.0, 1.812, -7.945], [-9.436, 1.812, -7.944], [-7.869, 4.535, -7.886], [-1.567, 4.535, -7.886], [-4.718, 4.549, -7.856], [-6.289, 1.817, -7.856], [-3.147, 1.817, -7.856], [-11.009, 2.721, -7.354], [-9.442, 5.446, -7.336], [-12.577, 5.446, -7.336], [-7.869, 2.72, -7.313], [-1.568, 2.719, -7.314], [-6.293, 5.448, -7.295], [-3.143, 5.448, -7.295], [-4.718, 2.732, -7.29], [-9.445, 0.002, -5.445], [-11.01, 2.726, -5.458], [-6.298, 5.447, -5.412], [-7.874, 2.722, -5.428], [-3.14, 5.447, -5.412], [-4.719, 2.725, -5.407], [0.006, 0.002, -5.445], [-1.565, 2.723, -5.428], [-11.01, 4.538, -4.764], [-12.576, 1.816, -4.761], [-7.872, 4.54, -4.758], [-9.444, 1.815, -4.761], [-4.719, 4.543, -4.75], [-6.296, 1.818, -4.753], [-1.566, 4.54, -4.758], [-3.142, 1.818, -4.754], [-11.009, 4.54, -2.798], [-12.582, 1.816, -2.798], [-7.864, 4.54, -2.798], [-9.436, 1.816, -2.798], [-4.718, 4.54, -2.798], [-6.291, 1.816, -2.798], [-1.573, 4.54, -2.798], [-3.145, 1.816, -2.798], [-9.436, 0.0, -2.226], [-11.009, 2.724, -2.226], [-6.291, 5.448, -2.226], [-7.864, 2.724, -2.226], [-3.145, 5.448, -2.226], [-4.718, 2.724, -2.226], [0.0, 0.0, -2.226], [-1.573, 2.724, -2.226], [-9.436, 0.0, -0.334], [-11.009, 2.724, -0.334], [-6.291, 5.448, -0.334], [-7.864, 2.724, -0.334], [-3.145, 5.448, -0.334], [-4.718, 2.724, -0.334], [0.0, 0.0, -0.334], [-1.573, 2.724, -0.334], [-11.009, 4.54, 0.334], [-12.582, 1.816, 0.334], [-7.864, 4.54, 0.334], [-9.436, 1.816, 0.334], [-4.718, 4.54, 0.334], [-6.291, 1.816, 0.334], [-1.573, 4.54, 0.334], [-3.145, 1.816, 0.334], [-11.009, 4.54, 2.3], [-12.582, 1.816, 2.3], [-7.864, 4.54, 2.3], [-9.436, 1.816, 2.3], [-4.718, 4.54, 2.3], [-6.291, 1.816, 2.3], [-1.573, 4.54, 2.3], [-3.145, 1.816, 2.3], [-9.436, 0.0, 2.872], [-11.009, 2.724, 2.872], [-6.291, 5.448, 2.872], [-7.864, 2.724, 2.872], [-3.145, 5.448, 2.872], [-4.718, 2.724, 2.872], [0.0, 0.0, 2.872], [-1.573, 2.724, 2.872], [-9.446, -0.0, 4.777], [-11.01, 2.724, 4.782], [-6.302, 5.448, 4.77], [-7.879, 2.726, 4.77], [-3.138, 5.448, 4.77], [-4.719, 2.729, 4.77], [0.007, -0.0, 4.777], [-1.56, 2.726, 4.77], [-11.01, 4.535, 5.453], [-12.575, 1.81, 5.444], [-7.88, 4.54, 5.426], [-9.446, 1.81, 5.443], [-4.719, 4.554, 5.4], [-6.305, 1.823, 5.396], [-1.559, 4.54, 5.426], [-3.134, 1.822, 5.397], [-6.301, 1.831, 7.358], [-3.137, 1.83, 7.36], [-7.874, 4.538, 7.405], [-1.564, 4.537, 7.406], [-9.441, 1.8, 7.426], [-12.579, 1.799, 7.426], [-11.01, 4.525, 7.444], [-4.719, 4.57, 7.385], [-4.719, 2.73, 7.856], [-6.316, 0.027, 7.902], [-3.122, 0.027, 7.905], [-1.569, 2.72, 7.958], [-7.87, 2.72, 7.957], [-11.01, 2.704, 8.007], [-12.58, 5.435, 8.008], [-9.44, 5.435, 8.008], [-4.721, 2.768, 9.744], [-6.302, 0.052, 9.822], [-3.14, 0.05, 9.826], [-1.6, 2.704, 9.862], [-7.843, 2.704, 9.86], [-11.012, 2.673, 9.919], [-4.723, 4.576, 10.208], [-0.021, 5.411, 9.936], [-9.423, 5.411, 9.936], [-3.196, 1.858, 10.513], [-6.246, 1.859, 10.514], [-7.826, 4.512, 10.565], [-1.615, 4.511, 10.571], [-11.012, 4.492, 10.609], [-0.031, 1.796, 10.604], [-9.411, 1.797, 10.605], [-4.717, 1.781, 13.037], [-2.544, 4.099, 13.206], [-6.878, 4.103, 13.19], [-0.419, 1.925, 13.363], [-9.014, 1.935, 13.361], [-11.012, 4.231, 13.397], [-0.554, 5.002, 16.452], [-8.927, 4.974, 16.436], [-4.727, 4.954, 16.435], [-11.035, 2.366, 17.216], [-2.63, 2.365, 17.212], [-6.827, 2.371, 17.178], [-11.049, 5.109, 18.188], [-2.628, 5.099, 18.205], [-6.825, 5.11, 18.186], [-8.929, 3.434, 18.621], [-0.548, 3.408, 18.606], [-4.737, 3.43, 18.629], [-8.963, 0.761, 19.502], [-0.546, 0.725, 19.605], [-4.702, 0.762, 19.502], [-11.033, 3.579, 20.368], [-2.639, 3.572, 20.383], [-6.835, 3.58, 20.386]]}, "structure_relaxed_in_r2scan": {"lattice_angstrom": [[0.0, 5.448, 0.0], [-12.582, 0.0, 0.0], [-2.099, 1.139, 36.709]], "species": ["Bi", "Bi", "Bi", "Bi", "Bi", "Bi", "Ni", "Ni", "Ni", "N", "N", "N", "N", "N", "N", "N", "N", "Ga", "Ga", "Ga", "Ga", "Ga", "Ga", "Ga", "Ga", "N", "N", "N", "N", "N", "N", "N", "N", "Al", "Al", "Al", "Al", "Al", "Al", "Al", "Al", "N", "N", "N", "N", "N", "N", "N", "N", "Ga", "Ga", "Ga", "Ga", "Ga", "Ga", "Ga", "Ga", "N", "N", "N", "N", "N", "N", "N", "N", "Al", "Al", "Al", "Al", "Al", "Al", "Al", "Al", "N", "N", "N", "N", "N", "N", "N", "N", "Ga", "Ga", "Ga", "Ga", "Ga", "Ga", "Ga", "Ga", "N", "N", "N", "N", "N", "N", "N", "N", "Al", "Al", "Al", "Al", "Al", "Al", "Al", "Al", "N", "N", "N", "N", "N", "N", "N", "N", "Ga", "Ga", "Ga", "Ga", "Ga", "Ga", "Ga", "Ga", "N", "N", "N", "N", "N", "N", "N", "N", "Al", "Al", "Al", "Al", "Al", "Al", "Al", "Al", "N", "N", "N", "N", "N", "N", "Ga", "N", "N", "Ga", "Ga", "Ga", "Ga", "Ga", "Ga", "Ga", "Bi", "Bi", "Bi", "Bi", "Bi", "Bi", "Bi", "Bi", "Bi", "Bi", "Bi", "Bi", "Ni", "Ni", "Ni", "Ni", "Ni", "Ni", "Bi", "Bi", "Bi", "Bi", "Bi", "Bi"], "cartesian_positions_angstrom": [[-4.718, 5.109, -14.298], [-11.01, 2.651, -12.867], [-0.439, 5.394, -12.806], [-8.998, 5.393, -12.806], [-7.142, 2.668, -12.714], [-2.296, 2.667, -12.714], [-6.34, 5.419, -12.318], [-3.097, 5.421, -12.317], [-4.719, 3.451, -12.217], [-11.009, 2.701, -10.579], [-9.412, 5.431, -10.554], [-0.026, 5.431, -10.554], [-1.616, 2.726, -10.496], [-7.821, 2.726, -10.496], [-6.306, 0.027, -10.41], [-3.131, 0.027, -10.41], [-4.718, 2.762, -10.406], [-11.009, 4.537, -9.945], [-9.407, 1.812, -9.921], [-0.03, 1.813, -9.921], [-4.718, 4.58, -9.815], [-7.841, 4.534, -9.833], [-1.596, 4.534, -9.832], [-6.261, 1.826, -9.797], [-3.175, 1.826, -9.796], [-11.009, 4.542, -7.955], [-0.0, 1.816, -7.936], [-9.436, 1.816, -7.936], [-7.872, 4.538, -7.87], [-1.565, 4.538, -7.87], [-4.718, 4.556, -7.832], [-6.291, 1.824, -7.835], [-3.146, 1.824, -7.835], [-11.009, 2.726, -7.361], [-9.444, 5.45, -7.342], [-12.575, 5.45, -7.342], [-7.87, 2.724, -7.314], [-1.566, 2.724, -7.313], [-6.294, 5.453, -7.296], [-3.143, 5.453, -7.296], [-4.718, 2.738, -7.289], [-9.445, 0.005, -5.439], [-11.009, 2.729, -5.452], [-6.299, 5.448, -5.402], [-7.875, 2.725, -5.417], [-3.138, 5.448, -5.402], [-4.718, 2.726, -5.396], [0.009, 0.005, -5.439], [-1.562, 2.725, -5.417], [-11.009, 4.54, -4.77], [-12.574, 1.817, -4.768], [-7.873, 4.542, -4.764], [-9.444, 1.817, -4.768], [-4.718, 4.544, -4.757], [-6.296, 1.819, -4.76], [-1.564, 4.542, -4.764], [-3.14, 1.819, -4.76], [-11.009, 4.54, -2.798], [-12.582, 1.816, -2.798], [-7.864, 4.54, -2.798], [-9.436, 1.816, -2.798], [-4.718, 4.54, -2.798], [-6.291, 1.816, -2.798], [-1.573, 4.54, -2.798], [-3.145, 1.816, -2.798], [-9.436, 0.0, -2.226], [-11.009, 2.724, -2.226], [-6.291, 5.448, -2.226], [-7.864, 2.724, -2.226], [-3.145, 5.448, -2.226], [-4.718, 2.724, -2.226], [0.0, 0.0, -2.226], [-1.573, 2.724, -2.226], [-9.436, 0.0, -0.334], [-11.009, 2.724, -0.334], [-6.291, 5.448, -0.334], [-7.864, 2.724, -0.334], [-3.145, 5.448, -0.334], [-4.718, 2.724, -0.334], [0.0, 0.0, -0.334], [-1.573, 2.724, -0.334], [-11.009, 4.54, 0.334], [-12.582, 1.816, 0.334], [-7.864, 4.54, 0.334], [-9.436, 1.816, 0.334], [-4.718, 4.54, 0.334], [-6.291, 1.816, 0.334], [-1.573, 4.54, 0.334], [-3.145, 1.816, 0.334], [-11.009, 4.54, 2.3], [-12.582, 1.816, 2.3], [-7.864, 4.54, 2.3], [-9.436, 1.816, 2.3], [-4.718, 4.54, 2.3], [-6.291, 1.816, 2.3], [-1.573, 4.54, 2.3], [-3.145, 1.816, 2.3], [-9.436, 0.0, 2.872], [-11.009, 2.724, 2.872], [-6.291, 5.448, 2.872], [-7.864, 2.724, 2.872], [-3.145, 5.448, 2.872], [-4.718, 2.724, 2.872], [0.0, 0.0, 2.872], [-1.573, 2.724, 2.872], [-9.446, -0.003, 4.771], [-11.009, 2.722, 4.776], [-6.301, 5.443, 4.761], [-7.88, 2.722, 4.762], [-3.135, 5.443, 4.761], [-4.718, 2.725, 4.763], [0.009, -0.003, 4.771], [-1.556, 2.722, 4.763], [-11.009, 4.531, 5.461], [-12.572, 1.806, 5.452], [-7.882, 4.534, 5.429], [-9.447, 1.806, 5.451], [-4.718, 4.552, 5.4], [-6.307, 1.818, 5.395], [-1.556, 4.534, 5.43], [-3.129, 1.818, 5.396], [-6.306, 1.821, 7.343], [-3.131, 1.82, 7.345], [-7.878, 4.531, 7.391], [-1.561, 4.531, 7.393], [-9.44, 1.794, 7.417], [-12.578, 1.795, 7.418], [-11.009, 4.519, 7.433], [-4.718, 4.563, 7.364], [-4.719, 2.719, 7.844], [-6.318, 0.017, 7.907], [-3.119, 0.017, 7.911], [-1.566, 2.714, 7.975], [-7.871, 2.714, 7.974], [-11.009, 2.698, 8.028], [-12.577, 5.428, 8.026], [-9.442, 5.429, 8.028], [-4.719, 2.748, 9.709], [-6.3, 0.033, 9.812], [-3.138, 0.034, 9.819], [-1.6, 2.694, 9.865], [-7.838, 2.692, 9.862], [-11.01, 2.661, 9.921], [-4.72, 4.551, 10.198], [-0.019, 5.396, 9.932], [-9.419, 5.396, 9.934], [-3.204, 1.844, 10.516], [-6.235, 1.84, 10.51], [-7.823, 4.5, 10.599], [-1.613, 4.502, 10.6], [-11.01, 4.48, 10.646], [-0.031, 1.778, 10.632], [-9.407, 1.779, 10.636], [-4.741, 1.888, 13.024], [-2.478, 4.112, 13.232], [-6.961, 4.137, 13.225], [-0.397, 1.905, 13.386], [-9.04, 1.925, 13.392], [-11.026, 4.226, 13.432], [-0.56, 4.948, 16.469], [-8.932, 4.92, 16.474], [-4.707, 4.89, 16.475], [-11.033, 2.332, 17.277], [-2.636, 2.342, 17.286], [-6.817, 2.374, 17.243], [-11.055, 5.092, 18.191], [-2.613, 5.089, 18.219], [-6.824, 5.072, 18.182], [-8.931, 3.476, 18.701], [-0.536, 3.457, 18.649], [-4.731, 3.483, 18.734], [-8.938, 0.784, 19.515], [-0.542, 0.769, 19.664], [-4.729, 0.783, 19.519], [-11.059, 3.673, 20.424], [-2.592, 3.657, 20.44], [-6.836, 3.683, 20.467]]}}, {"contact_face": "(100)", "contact_strains_percent": [3.3, -2.0], "area_angstrom2": 68.5, "formula": "Al32Bi24Ga40N72Ni10", "electron_barrier_eV": 1.6, "hole_barrier_eV": 2.58, "interface_energy_J_per_m2": 1.45, "rough_electron_barrier_at_the_opposite_face_eV": 2.41, "k_mesh": [6, 2, 1], "largest_force_eV_per_angstrom": 0.085, "relaxation_settled": true, "thickest_mixed_layer_angstrom": 0.0, "contact_atoms": 34, "contact_atoms_over_3.6_angstrom_from_the_semiconductors": 20, "structure_from_the_learned_potential": {"lattice_angstrom": [[0.0, 5.448, 0.0], [-12.582, 0.0, 0.0], [-6.057, 1.566, 36.822]], "species": ["Bi", "Bi", "Bi", "Bi", "Bi", "Bi", "Ni", "Ni", "Ni", "Ni", "N", "N", "N", "N", "N", "N", "N", "N", "Ga", "Ga", "Ga", "Ga", "Ga", "Ga", "Ga", "Ga", "N", "N", "N", "N", "N", "N", "N", "N", "Al", "Al", "Al", "Al", "Al", "Al", "Al", "Al", "N", "N", "N", "N", "N", "N", "N", "N", "Ga", "Ga", "Ga", "Ga", "Ga", "Ga", "Ga", "Ga", "N", "N", "N", "N", "N", "N", "N", "N", "Al", "Al", "Al", "Al", "Al", "Al", "Al", "Al", "N", "N", "N", "N", "N", "N", "N", "N", "Ga", "Ga", "Ga", "Ga", "Ga", "Ga", "Ga", "Ga", "N", "N", "N", "N", "N", "N", "N", "N", "Al", "Al", "Al", "Al", "Al", "Al", "Al", "Al", "N", "N", "N", "N", "N", "N", "N", "N", "Ga", "Ga", "Ga", "Ga", "Ga", "Ga", "Ga", "Ga", "N", "N", "N", "N", "N", "N", "N", "N", "Al", "Al", "Al", "Al", "Al", "Al", "Al", "Al", "N", "N", "N", "Ga", "N", "N", "N", "N", "N", "Ga", "Ga", "Ga", "Ga", "Ga", "Ga", "Ga", "Bi", "Bi", "Bi", "Bi", "Bi", "Bi", "Bi", "Bi", "Bi", "Bi", "Bi", "Bi", "Ni", "Ni", "Ni", "Ni", "Ni", "Ni", "Bi", "Bi", "Bi", "Bi", "Bi", "Bi"], "cartesian_positions_angstrom": [[-12.104, 2.836, -14.545], [-3.202, 2.903, -14.222], [-7.875, 2.757, -12.771], [-9.758, 0.007, -12.738], [-5.594, 0.07, -12.721], [-0.68, 0.094, -12.634], [-1.201, 2.849, -12.477], [-5.012, 2.816, -12.399], [-10.864, 2.77, -12.373], [-3.162, 4.627, -12.231], [-1.548, 2.733, -10.578], [-4.739, 2.724, -10.526], [-7.86, 2.724, -10.514], [-6.26, 0.006, -10.512], [-9.452, 0.01, -10.502], [-3.143, 5.409, -10.489], [-10.988, 2.729, -10.498], [-0.042, 0.01, -10.452], [-3.13, 1.804, -9.966], [-7.85, 4.556, -9.896], [-12.578, 1.84, -9.861], [-11.037, 4.535, -9.86], [-6.277, 1.814, -9.851], [-9.442, 1.831, -9.848], [-4.708, 4.52, -9.81], [-1.592, 4.506, -9.796], [-3.142, 1.813, -7.94], [-7.863, 4.543, -7.928], [-11.011, 4.545, -7.898], [-6.294, 1.814, -7.895], [0.001, 1.82, -7.891], [-9.431, 1.818, -7.894], [-4.723, 4.534, -7.866], [-1.574, 4.529, -7.858], [-3.147, 0.009, -7.32], [-4.706, 2.712, -7.324], [-11.011, 2.727, -7.317], [-1.581, 2.71, -7.314], [-9.436, 5.448, -7.325], [-0.0, 0.004, -7.312], [-7.86, 2.728, -7.32], [-6.295, 5.447, -7.314], [-9.435, 0.0, -5.434], [-11.009, 2.726, -5.427], [-6.296, 5.448, -5.428], [-7.864, 2.729, -5.432], [-3.148, 5.452, -5.427], [-4.717, 2.719, -5.43], [0.001, 0.001, -5.424], [-1.577, 2.719, -5.424], [-11.009, 4.542, -4.759], [-12.583, 1.817, -4.757], [-7.866, 4.542, -4.756], [-9.436, 1.817, -4.761], [-4.719, 4.538, -4.763], [-6.291, 1.817, -4.76], [-1.575, 4.539, -4.762], [-3.147, 1.815, -4.754], [-11.009, 4.54, -2.798], [-12.582, 1.816, -2.798], [-7.864, 4.54, -2.798], [-9.436, 1.816, -2.798], [-4.718, 4.54, -2.798], [-6.291, 1.816, -2.798], [-1.573, 4.54, -2.798], [-3.145, 1.816, -2.798], [-9.436, 0.0, -2.226], [-11.009, 2.724, -2.226], [-6.291, 5.448, -2.226], [-7.864, 2.724, -2.226], [-3.145, 5.448, -2.226], [-4.718, 2.724, -2.226], [0.0, 0.0, -2.226], [-1.573, 2.724, -2.226], [-9.436, 0.0, -0.334], [-11.009, 2.724, -0.334], [-6.291, 5.448, -0.334], [-7.864, 2.724, -0.334], [-3.145, 5.448, -0.334], [-4.718, 2.724, -0.334], [0.0, 0.0, -0.334], [-1.573, 2.724, -0.334], [-11.009, 4.54, 0.334], [-12.582, 1.816, 0.334], [-7.864, 4.54, 0.334], [-9.436, 1.816, 0.334], [-4.718, 4.54, 0.334], [-6.291, 1.816, 0.334], [-1.573, 4.54, 0.334], [-3.145, 1.816, 0.334], [-11.009, 4.54, 2.3], [-12.582, 1.816, 2.3], [-7.864, 4.54, 2.3], [-9.436, 1.816, 2.3], [-4.718, 4.54, 2.3], [-6.291, 1.816, 2.3], [-1.573, 4.54, 2.3], [-3.145, 1.816, 2.3], [-9.436, 0.0, 2.872], [-11.009, 2.724, 2.872], [-6.291, 5.448, 2.872], [-7.864, 2.724, 2.872], [-3.145, 5.448, 2.872], [-4.718, 2.724, 2.872], [0.0, 0.0, 2.872], [-1.573, 2.724, 2.872], [-9.438, 0.001, 4.767], [-11.02, 2.725, 4.771], [-6.277, 5.448, 4.769], [-7.855, 2.725, 4.771], [-3.146, 5.448, 4.783], [-4.709, 2.727, 4.779], [-0.016, 0.0, 4.77], [-1.583, 2.727, 4.78], [-11.022, 4.549, 5.4], [-12.599, 1.813, 5.422], [-7.852, 4.549, 5.398], [-9.438, 1.825, 5.392], [-4.71, 4.538, 5.448], [-6.275, 1.814, 5.42], [-1.581, 4.538, 5.449], [-3.146, 1.811, 5.452], [-11.018, 4.557, 7.367], [-7.854, 4.559, 7.365], [-6.277, 1.811, 7.395], [-0.014, 1.81, 7.398], [-4.715, 4.534, 7.438], [-1.575, 4.533, 7.44], [-3.145, 1.802, 7.441], [-9.437, 1.838, 7.37], [-9.436, 5.457, 7.871], [-7.841, 2.744, 7.877], [-11.032, 2.743, 7.882], [-6.288, 0.002, 7.972], [-0.001, 0.001, 7.978], [-4.715, 2.715, 7.995], [-1.575, 2.714, 7.998], [-3.145, 5.436, 8.025], [-9.436, 5.495, 9.775], [-7.855, 2.76, 9.773], [-11.022, 2.758, 9.78], [-9.437, 1.866, 10.218], [-6.324, 5.442, 9.897], [-4.736, 2.694, 9.909], [-12.55, 5.44, 9.904], [-1.557, 2.693, 9.913], [-3.146, 5.416, 9.958], [-7.914, 4.544, 10.502], [-10.958, 4.542, 10.512], [-6.332, 1.817, 10.559], [-12.544, 1.815, 10.569], [-3.148, 1.804, 10.607], [-4.751, 4.512, 10.613], [-1.543, 4.511, 10.616], [-9.458, 4.197, 13.01], [-7.186, 2.023, 13.222], [-11.714, 2.013, 13.252], [-3.159, 2.09, 13.411], [-5.2, 4.338, 13.358], [-1.11, 4.332, 13.368], [-7.38, 0.203, 16.382], [-11.57, 0.129, 16.452], [-3.15, 0.14, 16.427], [-9.495, 2.745, 17.186], [-5.25, 2.752, 17.163], [-1.053, 2.752, 17.246], [-9.49, 0.063, 18.201], [-5.265, 0.054, 18.147], [-1.06, 0.04, 18.214], [-11.553, 1.697, 18.651], [-7.361, 1.682, 18.629], [-3.171, 1.701, 18.611], [-11.578, 4.387, 19.577], [-7.381, 4.338, 19.371], [-3.138, 4.383, 19.521], [-9.424, 1.516, 20.448], [-5.275, 1.566, 20.399], [-1.078, 1.554, 20.411]]}, "structure_relaxed_in_r2scan": {"lattice_angstrom": [[0.0, 5.448, 0.0], [-12.582, 0.0, 0.0], [-5.991, 1.51, 36.887]], "species": ["Bi", "Bi", "Bi", "Bi", "Bi", "Bi", "Ni", "Ni", "Ni", "Ni", "N", "N", "N", "N", "N", "N", "N", "N", "Ga", "Ga", "Ga", "Ga", "Ga", "Ga", "Ga", "Ga", "N", "N", "N", "N", "N", "N", "N", "N", "Al", "Al", "Al", "Al", "Al", "Al", "Al", "Al", "N", "N", "N", "N", "N", "N", "N", "N", "Ga", "Ga", "Ga", "Ga", "Ga", "Ga", "Ga", "Ga", "N", "N", "N", "N", "N", "N", "N", "N", "Al", "Al", "Al", "Al", "Al", "Al", "Al", "Al", "N", "N", "N", "N", "N", "N", "N", "N", "Ga", "Ga", "Ga", "Ga", "Ga", "Ga", "Ga", "Ga", "N", "N", "N", "N", "N", "N", "N", "N", "Al", "Al", "Al", "Al", "Al", "Al", "Al", "Al", "N", "N", "N", "N", "N", "N", "N", "N", "Ga", "Ga", "Ga", "Ga", "Ga", "Ga", "Ga", "Ga", "N", "N", "N", "N", "N", "N", "N", "N", "Al", "Al", "Al", "Al", "Al", "Al", "Al", "Al", "N", "N", "N", "Ga", "N", "N", "N", "N", "N", "Ga", "Ga", "Ga", "Ga", "Ga", "Ga", "Ga", "Bi", "Bi", "Bi", "Bi", "Bi", "Bi", "Bi", "Bi", "Bi", "Bi", "Bi", "Bi", "Ni", "Ni", "Ni", "Ni", "Ni", "Ni", "Bi", "Bi", "Bi", "Bi", "Bi", "Bi"], "cartesian_positions_angstrom": [[-12.062, 2.825, -14.533], [-3.204, 2.962, -14.233], [-7.859, 2.763, -12.754], [-9.811, -0.04, -12.736], [-5.603, 0.087, -12.712], [-0.66, 0.113, -12.649], [-1.183, 2.864, -12.468], [-4.99, 2.833, -12.374], [-10.829, 2.829, -12.357], [-3.165, 4.614, -12.222], [-1.552, 2.737, -10.549], [-4.74, 2.718, -10.479], [-7.859, 2.723, -10.5], [-6.255, 0.004, -10.496], [-9.455, 0.012, -10.499], [-3.145, 5.404, -10.458], [-10.988, 2.736, -10.462], [-0.044, 0.016, -10.455], [-3.131, 1.801, -9.968], [-7.851, 4.559, -9.897], [-12.58, 1.844, -9.868], [-11.04, 4.54, -9.856], [-6.276, 1.81, -9.842], [-9.444, 1.832, -9.846], [-4.707, 4.515, -9.803], [-1.59, 4.509, -9.799], [-3.14, 1.811, -7.923], [-7.864, 4.543, -7.915], [-11.011, 4.55, -7.884], [-6.297, 1.812, -7.877], [0.001, 1.82, -7.882], [-9.429, 1.818, -7.881], [-4.724, 4.534, -7.849], [-1.57, 4.53, -7.846], [-3.145, 0.008, -7.321], [-4.705, 2.71, -7.325], [-11.012, 2.728, -7.323], [-1.58, 2.71, -7.317], [-9.435, 5.45, -7.324], [-0.001, 0.006, -7.312], [-7.861, 2.729, -7.319], [-6.295, 5.445, -7.312], [-9.434, 0.0, -5.424], [-11.007, 2.726, -5.422], [-6.296, 5.447, -5.416], [-7.863, 2.729, -5.421], [-3.146, 5.449, -5.418], [-4.716, 2.718, -5.421], [0.002, 0.001, -5.414], [-1.575, 2.719, -5.415], [-11.008, 4.541, -4.764], [-12.581, 1.817, -4.763], [-7.865, 4.541, -4.76], [-9.436, 1.817, -4.766], [-4.718, 4.536, -4.769], [-6.29, 1.817, -4.765], [-1.574, 4.538, -4.768], [-3.145, 1.813, -4.76], [-11.009, 4.54, -2.798], [-12.582, 1.816, -2.798], [-7.864, 4.54, -2.798], [-9.436, 1.816, -2.798], [-4.718, 4.54, -2.798], [-6.291, 1.816, -2.798], [-1.573, 4.54, -2.798], [-3.145, 1.816, -2.798], [-9.436, 0.0, -2.226], [-11.009, 2.724, -2.226], [-6.291, 5.448, -2.226], [-7.864, 2.724, -2.226], [-3.145, 5.448, -2.226], [-4.718, 2.724, -2.226], [0.0, 0.0, -2.226], [-1.573, 2.724, -2.226], [-9.436, 0.0, -0.334], [-11.009, 2.724, -0.334], [-6.291, 5.448, -0.334], [-7.864, 2.724, -0.334], [-3.145, 5.448, -0.334], [-4.718, 2.724, -0.334], [0.0, 0.0, -0.334], [-1.573, 2.724, -0.334], [-11.009, 4.54, 0.334], [-12.582, 1.816, 0.334], [-7.864, 4.54, 0.334], [-9.436, 1.816, 0.334], [-4.718, 4.54, 0.334], [-6.291, 1.816, 0.334], [-1.573, 4.54, 0.334], [-3.145, 1.816, 0.334], [-11.009, 4.54, 2.3], [-12.582, 1.816, 2.3], [-7.864, 4.54, 2.3], [-9.436, 1.816, 2.3], [-4.718, 4.54, 2.3], [-6.291, 1.816, 2.3], [-1.573, 4.54, 2.3], [-3.145, 1.816, 2.3], [-9.436, 0.0, 2.872], [-11.009, 2.724, 2.872], [-6.291, 5.448, 2.872], [-7.864, 2.724, 2.872], [-3.145, 5.448, 2.872], [-4.718, 2.724, 2.872], [0.0, 0.0, 2.872], [-1.573, 2.724, 2.872], [-9.437, 0.001, 4.761], [-11.02, 2.723, 4.764], [-6.275, 5.447, 4.763], [-7.853, 2.723, 4.764], [-3.145, 5.448, 4.778], [-4.708, 2.726, 4.774], [-0.015, -0.001, 4.764], [-1.582, 2.726, 4.774], [-11.023, 4.547, 5.402], [-12.6, 1.811, 5.426], [-7.85, 4.548, 5.4], [-9.437, 1.825, 5.396], [-4.709, 4.537, 5.454], [-6.272, 1.811, 5.424], [-1.581, 4.537, 5.456], [-3.145, 1.81, 5.459], [-11.02, 4.554, 7.356], [-7.853, 4.555, 7.353], [-6.275, 1.808, 7.383], [-0.016, 1.807, 7.387], [-4.715, 4.532, 7.428], [-1.575, 4.531, 7.43], [-3.145, 1.802, 7.431], [-9.437, 1.836, 7.356], [-9.436, 5.453, 7.875], [-7.838, 2.741, 7.884], [-11.035, 2.741, 7.89], [-6.289, -0.001, 7.989], [-0.002, -0.002, 7.994], [-4.715, 2.712, 8.013], [-1.576, 2.712, 8.016], [-3.145, 5.434, 8.042], [-9.434, 5.488, 9.76], [-7.85, 2.756, 9.766], [-11.023, 2.754, 9.773], [-9.435, 1.86, 10.209], [-6.326, 5.435, 9.895], [-4.736, 2.689, 9.906], [-12.546, 5.433, 9.901], [-1.556, 2.688, 9.912], [-3.146, 5.41, 9.953], [-7.917, 4.536, 10.52], [-10.952, 4.537, 10.532], [-6.333, 1.808, 10.586], [-12.539, 1.808, 10.589], [-3.148, 1.797, 10.628], [-4.751, 4.506, 10.641], [-1.541, 4.507, 10.645], [-9.484, 4.254, 13.009], [-7.188, 2.085, 13.232], [-11.739, 2.056, 13.26], [-3.169, 2.072, 13.425], [-5.172, 4.358, 13.379], [-1.155, 4.348, 13.392], [-7.369, 0.197, 16.385], [-11.564, 0.176, 16.428], [-3.164, 0.184, 16.451], [-9.465, 2.773, 17.169], [-5.291, 2.769, 17.186], [-1.067, 2.792, 17.279], [-9.484, 0.133, 18.145], [-5.26, 0.074, 18.129], [-1.059, 0.058, 18.18], [-11.561, 1.684, 18.647], [-7.364, 1.641, 18.658], [-3.178, 1.68, 18.657], [-11.506, 4.379, 19.529], [-7.404, 4.346, 19.4], [-3.174, 4.372, 19.517], [-9.416, 1.467, 20.472], [-5.309, 1.513, 20.427], [-1.076, 1.501, 20.367]]}}], "run_times": ["structure search with the learned potential PET-MAD, 2 runs (177 to 178 atoms): 698 to 703 s each on 16 vCPUs (AMD EPYC).", "r²SCAN relaxation in our DFT code, 2 runs (177 to 178 atoms): 651 to 668 s each on 16 vCPUs (Intel Xeon).", "r²SCAN single point in our DFT code (177 atoms): 1,217 s on 16 vCPUs (Intel Xeon).", "r²SCAN single point in our DFT code (178 atoms): 210 s on 16 vCPUs (Intel Xeon)."]}